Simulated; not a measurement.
{"formula": "FeCoIr4", "space_group": "Cmc2_1", "property": "Bader charges", "method": {"name": "r²SCAN, with Bader's analysis of the density", "program": "our DFT code", "known_error": "In our tests on over 100 crystals, our DFT code's and VASP's mean charges of an element differed by 0.01 e in the median, and by about 0.3 e at most, in perchlorates, where our DFT code's match a calculation with all the electrons."}, "notes": ["Sites are numbered by element in the order of the structure's list, and are given only where an element's atoms differ by 0.05 e or more.", "A Bader charge is not an oxidation state: in a salt it's usually smaller, and in an alloy it also counts how the atoms share the space.", "Our own script averages the atoms' charges, and gives any maximum of the density on a bond between two like atoms of a non-metal or metalloid to those atoms.", "Electrons between the atoms, as in an electride, count as an atom's unless the density has a maximum there.", "The values leave out spin–orbit coupling.", "The remaining notes are on the crystal's structure and ground state.", "r²SCAN puts the magnetic metals Cr, Fe and Co too low in energy beside many of their compounds, so one that has been made can seem unstable, most of all where that element is among its competing phases.", "r²SCAN can give a metal moments that are too large, or that the real one lacks, and can choose the wrong order."], "structure": {"cell": {"a": 2.703, "b": 13.758, "c": 8.673}, "sites": [["Fe", "4a", 0, 0.1714, 0], ["Co", "4a", 0, 0.2788, 0.2574], ["Ir", "4a", 0, 0.0571, 0.7584], ["Ir", "4a", 0, 0.1685, 0.507], ["Ir", "4a", 0, 0.3816, 0.7547], ["Ir", "4a", 0, 0.4941, 0.5084]], "relaxed_in": "r²SCAN", "starting_structure": "a calculated one from the Alexandria database"}, "values": {"mean_charges_e": {"Fe": 0.72, "Co": 0.35, "Ir": -0.27}, "charges_of_unlike_sites_e": {"Ir1": -0.24, "Ir2": -0.38, "Ir3": -0.29, "Ir4": -0.16}, "mean_basin_volumes_Å3": {"Fe": 9.7, "Co": 10.2, "Ir": 15.2}}, "ground_state": {"method": "r²SCAN", "program": "our DFT code", "energy_above_hull_meV_per_atom": 78, "magnetic_order": "antiferromagnetic"}, "run_times": {"this_property": ["Our DFT code, r²SCAN single point with Bader charges (24 atoms, 270 k-points, spin-polarised): 7.4 min on 16 vCPUs (Intel Xeon)."]}}